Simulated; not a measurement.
{"formula": "Mg3UN4", "space_group": "I4/mmm", "property": "orbital make-up of the electronic states", "method": {"name": "r²SCAN, with Löwdin's projections of the states", "program": "our DFT code", "known_error": "In our tests on 61 crystals, our DFT code and VASP agreed within 0.05 eV on a centre and 1 point on a share nine times in ten, but another choice of orbitals often changes a share by 10 to 60% of itself, and typically moves a centre by 0.1 eV, or by 0.3 for an early metal's d and 0.7 for a metal's p."}, "notes": ["Our DFT code projects the states on free atoms' orbitals, made orthogonal by Löwdin's method, and our own script averages over energy, so counts and shares are approximate.", "A shell's centre is the mean energy of the middle 80% of its filled states, over all its element's atoms, and its marks are the means around their 10% and 90% points. Its count includes its share of the bonds, so a formally empty shell has one too.", "What a shell has below the lowest energy that is counted, as in the 2s bands of N, O and F, is left out, so its count can be short.", "Energies are from the valence-band top, and states are counted down to −12 eV. A shell may have gaps between its marks, so its centre is a mean and needn't be a level. Weight in a distant band can pull a mark far out, and the centre too.", "In reality the 5f states of U are much changed by spin–orbit coupling and by correlation, which are left out, so their figures are only a rough guide.", "The shares of the highest filled and the lowest empty state are means over any states that are degenerate with them. Those within 0.3 eV can differ, since a flatter band nearby can outweigh that state.", "The rest of the states lies in shells that aren't named, such as most elements' outer s, or in no orbital, as between the atoms. Most metals' empty p shells aren't projected on, so their neighbours' counts and shares take in part of that weight.", "The d shell of U is wide enough to take in part of the neighbours' states, so its weight in the filled states can be too high.", "The remaining notes are on the crystal's structure and ground state.", "In our tests against measurement, r²SCAN bound U₂N₃ too strongly, by 0.12 to 0.15 eV per atom, though it had UN's formation energy right.", "The gap in r²SCAN is typically 20 to 30% too narrow, by our tests.", "With spin–orbit coupling a gap in r²SCAN is usually too narrow, so it needn't be nearer the real one than the gap without."], "structure": {"cell": {"a": 4.571, "c": 8.741}, "sites": [["Mg", "2a", 0, 0, 0], ["Mg", "4d", 0, 0.5, 0.25], ["U", "2b", 0, 0, 0.5], ["N", "4c", 0, 0.5, 0], ["N", "4e", 0, 0, 0.2669]], "relaxed_in": "r²SCAN", "starting_structure": "a calculated one, made by putting other elements into a structure from the Materials Project or the Crystallography Open Database and relaxing it with the learned potential PET-OMat"}, "values": {"filled_shells": {"U 6d": {"electrons_per_atom": 2.2, "centre_eV": -3.98, "lower_mark_eV": -5.4, "upper_mark_eV": -2.2}, "U 5f": {"electrons_per_atom": 2.7, "centre_eV": -1.99, "lower_mark_eV": -3.9, "upper_mark_eV": -0.8}, "N 2p": {"electrons_per_atom": 4.3, "centre_eV": -2.62, "lower_mark_eV": -4.7, "upper_mark_eV": -1.0}}, "shares_within_0.3_eV_of_the_valence_band_top_percent": {"N 2p": 74, "U 5f": 18, "the rest": 8}, "shares_within_0.3_eV_of_the_conduction_band_bottom_percent": {"U 5f": 98, "N 2p": 1, "U 6d": 1, "the rest": 1}, "shares_of_the_highest_filled_state_percent": {"N 2p": 67, "U 5f": 23, "the rest": 10}, "shares_of_the_lowest_empty_state_percent": {"U 5f": 98, "the rest": 1}}, "ground_state": {"method": "r²SCAN", "program": "our DFT code", "energy_above_hull_meV_per_atom": 0, "magnetic_order": "none"}, "run_times": {"this_property": ["Our DFT code, r²SCAN single point with density of states (8 atoms, 6×6×6 k-mesh, 14×14×14 k-mesh for the density of states): 16 s on 16 vCPUs (Intel Xeon)."]}}